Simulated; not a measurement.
{"formula": "La2ZnAl", "space_group": "P4/mmm", "property": "optical response and colour of a metal", "method": {"name": "r²SCAN", "program": "dft", "known_error": "In our tests on 21 metals, its reflectance near 633 nm missed the measured one by 4 percentage points in the median, but by 19 to 28 in copper, TiN and AuAl₂, and in an earlier test by 38 in VN."}, "notes": ["The spectrum is that of independent particles, without local fields or spin–orbit coupling. The free electrons' damping isn't calculated, but taken as 0.1 eV. The transitions between bands are smeared by 0.1 eV, and their lifetimes, which would smooth peaks and dips, are left out.", "A reflectance is a flat surface's at normal incidence, and the colour is that of its mirror reflection in daylight. They and ε are means over polarisations. The film is free-standing and has that mean ε, and the sunlight is AM1.5G. The sphere is far smaller than the wavelength, and a value for a range is a mean over photon energy. The dip is the lowest clear local minimum from 390 to 750 nm, and its place is only rough.", "r²SCAN misplaces the f levels of La, so the transitions from or to them are unreliable.", "The lowest plasmon is taken as the first energy at which ε₁ rises through zero with an ε₂ under 2, or under 5 if that zero is sharp. The strongest peak of energy loss can lie far higher. Over 8 eV ε₁ often grazes zero, so the plasmon can be many eV wide, and another zero could have counted. Its energy hasn't been tested against measurement."], "values": {"unscreened_plasma_energy_of_free_electrons_eV": 3.59, "least_unscreened_plasma_energy_over_polarisations_eV": 3.45, "polarisation_of_plasmon_and_onset": "along c", "lowest_plasmon_eV": 11.97, "interband_onset_eV": null, "reflectance_percent": {"450 nm": 66, "550 nm": 60, "633 nm": 58, "650 nm": 59}, "permittivity_at_633_nm": {"ε1": -2.5, "ε2": 23}, "dip_in_reflectance": {"wavelength_nm": 610, "reflectance_percent": 57}, "interband_ε2": {"0.5 eV": 33, "0.75 eV": 23, "1 eV": 32, "1.25 eV": 43, "1.5 eV": 34, "2 eV": 22, "3 eV": 9.5, "5 eV": 5.1}, "plasmonic_quality_−ε1/ε2_at_633_nm": 0.11, "colour_CIELAB": {"L*": 82, "a*": -1, "b*": -5, "C*": 5}, "sunlight_absorbed_by_an_opaque_piece_percent": 39, "daylight_through_a_10_nm_film_percent": 18, "width_of_hyperbolic_range_eV": 0.0, "absorption_of_a_small_sphere_in_water_um2_per_um3": {"400 to 700 nm": 15, "700 to 1350 nm": 3.9}, "mean_interband_ε2_from_800_to_2500_nm": 33}, "structure": {"cell": {"a": 3.742, "c": 7.75}, "sites": [["La", "2g", 0, 0, 0.2466], ["Zn", "1c", 0.5, 0.5, 0], ["Al", "1d", 0.5, 0.5, 0.5]], "relaxed_in": "r²SCAN", "starting_structure": "a calculated one from the Materials Project"}, "ground_state": {"method": "r²SCAN", "program": "dft", "energy_above_hull_meV_per_atom": 43, "magnetic_order": "none"}, "notes_on_the_results": {"notes": ["The free electrons' plasma energy is 3.59 eV (3.5 across c and 3.9 along c). The plasmon is given for light polarised along c, where the crystal conducts best. That polarisation's ε₁ first rises through zero at 0.73 eV, but with an ε₂ of 21 that is too damped to count as a plasmon. The lowest zero that is sharp, or has little loss, is the plasmon at 11.97 eV.", "Up to 8 eV, the mean ε₂ of the transitions between bands has local peaks of 44 at 1.2 eV and 6.5 at 5.3 eV. For light polarised along c, the ε₂ of the transitions between bands is already over 1 at 0.3 eV, the lowest energy that is looked at, so no onset is given. A clear window, in which it stays under 1 just above the plasmon, is looked for only where the plasmon lies under 5 eV.", "At 633 nm, depending on the polarisation, it reflects 59% across c and 56% along c, a contrast of 3 points.", "Between 0.5 and 5 eV, a small sphere of it in water absorbs with its most prominent peak at 4.56 eV, where its cross-section for each volume is 89 μm² per μm³ and ε is −1.6 + 4.3i for the polarisation that absorbs most. The sphere's plasmon needs ε₁ near −3.5 and a small ε₂.", "From 4.80 eV to 5.08 eV, ε₁ is negative for one polarisation and positive for another, and that is the widest of several such stretches. But to count as hyperbolic it has to be larger in size than ε₂ in both, and no such range is 0.05 eV wide. Within that stretch it comes nearest at 4.88 eV, where ε is −1.9 + 5.1i across c and 0.46 + 4.8i along c."]}, "run_times": {"this_property": ["r²SCAN single point with independent-particle optics (4 atoms, 512 k-points, 75 bands, k·p interpolation between the k-points): 49 s on 4 vCPUs (AMD EPYC)."]}}